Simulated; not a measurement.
{"formula": "CaHfSb2", "space_group": "R-3m", "property": "Mössbauer parameters", "of": {"nucleus": "121Sb"}, "method": {"name": "r²SCAN+rVV10", "program": "dft", "known_error": "In our tests its isomer shifts missed 16 measured ones by 0.5 mm/s on average, and its quadrupole couplings missed 83 measured ones of various elements, three of them Sb's, by 10% in the median."}, "notes": ["The parameters are for atoms at rest. Velocities are for the γ ray of 37.13 keV. The coupling is eQVzz, for the ground level's tabulated quadrupole moment Q of −543 mb (Stone, IAEA, INDC(NDS)-0833, 2021).", "The isomer shift is against InSb, from the density at the nucleus by a straight line that is fitted to the measured shifts of 16 sites. In our tests that line put InSb itself at +0.47 mm/s, and not at zero. How well it ranks similar crystals hasn't been tested.", "Spin–orbit coupling is left out, which can move the gradients at and beside Hf and Sb. In our tests it moved some heavy elements' by next to nothing, and Bi's in Bi₂Se₃ by over half."], "values": {"sites": {"Sb": {"isomer_shift_mm_per_s": 1.35, "quadrupole_coupling_mm_per_s": 1.35, "Vzz_1e21_V_per_m2": -3.09, "asymmetry": 0, "Vzz_axis": "along c"}}}, "structure": {"cell": {"a": 4.191, "c": 21.771}, "sites": [["Ca", "3a", 0, 0, 0], ["Hf", "3b", 0, 0, 0.5], ["Sb", "6c", 0, 0, 0.2418]], "relaxed_in": "r²SCAN+rVV10", "starting_structure": "a calculated one from the Alexandria database"}, "ground_state": {"method": "r²SCAN+rVV10", "program": "dft", "energy_above_hull_meV_per_atom": 0, "magnetic_order": "none"}, "notes_on_the_results": {"notes": ["By Löwdin's projections, Sb's valence shell holds 1.56 s and 3.97 p electrons, of which the p orbital along the axis of Vzz holds 1.35 electrons, and the two across it 1.31 each on average. These counts move charge from anions to cations, so they compare only between sites with like neighbours, and to about 0.03 electron. In our tests an imbalance of under 0.2 electron followed the gradient poorly. In a few test crystals an s electron was worth about −19 mm/s of shift, and a p electron +1."]}, "run_times": {"this_property": ["r²SCAN+rVV10 single point with electric field gradients, 2 runs (4 atoms): 13 s (4,000 k-points) and 22 s (10,584 k-points) on 16 vCPUs (AMD EPYC).", "r²SCAN+rVV10 single point (4 atoms, 2,048 k-points): 38 s on 4 vCPUs (AMD EPYC).", "Together these used 12 vCPU-minutes."]}}